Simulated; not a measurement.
{"formula": "C10H6Br4Cl2CuN2", "space_group": "C2/c", "property": "relaxed structure and formation energy", "method": {"name": "r²SCAN+rVV10", "program": "dft", "known_error": "On molecular and organic crystals with hydrogen in our tests, none with a Hubbard U, it put 14 formation energies 0.1 eV per atom below their measured enthalpies, and made volumes 5% too small, on average. Its competing phases and elements may have used any of our builds. Put on one zero, their energies agreed within 0.13 meV per atom in nine of ten, but about one magnetic run in fifty ended in another state."}, "notes": ["The hull is built from a list of measured and predicted phases of these elements, in the same method. Most of those were relaxed by a learned potential and then loosely by DFT, which in a few left the potential's cell as it was.", "In our tests the cohesive energies of 22 transition metals missed by 0.4 eV per atom on average, and a compound carries its elements' errors in proportion.", "The formation energy leaves out zero-point energy, which matters with so much hydrogen.", "The cohesive energy is relative to free atoms, and not to free molecules.", "An organic compound can lie far above the hull and still keep, since its bonds change only over high barriers.", "The groups are judged by their atoms' distances, and leave out bonds to metals.", "A label such as C1 counts that element's sites, in the structure's order.", "Our list of phases has no other structure of this formula, so none was compared.", "r²SCAN binds monovalent Cu in halides too weakly against divalent Cu and the metal, by 0.3 to 0.5 eV for each Cu atom in our tests against measurement. So it makes the real CuCl, CuBr and CuI unstable, and halides with less Cu too stable.", "Its gap is called direct or indirect in the zone of the magnetic cell, which is twice as large as the crystal's primitive cell and folds its bands.", "Without a U, the gap in r²SCAN+rVV10 of a compound with moments on an open d shell can be several times too narrow.", "r²SCAN+rVV10 can choose the wrong magnetic order, or give one to a crystal that really has none."], "structure": {"cell": {"a": 8.038, "b": 12.817, "c": 14.549, "beta": 91.77}, "sites": [["Cu", "4e", 0, 0.2101, 0.25], ["C", "8f", 0.0005, 0.2505, 0.5755], ["C", "8f", 0.0566, 0.3164, 0.0753], ["C", "8f", 0.0652, 0.3283, 0.9808], ["C", "8f", 0.0746, 0.1654, 0.5344], ["C", "8f", 0.0826, 0.1599, 0.4398], ["N", "8f", 0.0158, 0.2347, 0.3855], ["H", "8f", 0.0067, 0.257, 0.8507], ["H", "8f", 0.1241, 0.3961, 0.9519], ["H", "8f", 0.1422, 0.0959, 0.4052], ["Br", "8f", 0.1481, 0.4202, 0.1532], ["Br", "8f", 0.1595, 0.0553, 0.6081], ["Cl", "8f", 0.2407, 0.354, 0.7583]], "relaxed_in": "r²SCAN+rVV10", "before_relaxation": {"source": "a measured one from the Crystallography Open Database", "space_group": "C2/c", "cell": {"a": 8.202, "b": 12.843, "c": 14.634, "beta": 91.11}, "sites": [["Cu", "4e", 0, 0.2079, 0.25], ["C", "8f", 0, 0.2531, 0.5756], ["C", "8f", 0.0573, 0.3163, 0.0744], ["C", "8f", 0.0646, 0.3305, 0.9811], ["C", "8f", 0.0733, 0.1684, 0.5348], ["C", "8f", 0.08, 0.1609, 0.4409], ["N", "8f", 0.0136, 0.2346, 0.3859], ["H", "8f", 0.006, 0.2581, 0.8611], ["H", "8f", 0.1112, 0.3901, 0.9567], ["H", "8f", 0.1313, 0.1039, 0.4149], ["Br", "8f", 0.1463, 0.4199, 0.1528], ["Br", "8f", 0.1589, 0.0597, 0.6082], ["Cl", "8f", 0.2452, 0.3539, 0.7581]]}}, "values": {"formation_energy_eV_per_atom": -0.05, "energy_above_hull_meV_per_atom": 271, "cohesive_energy_eV_per_atom": 4.59, "band_gap_eV": 1.37, "gap_is_direct": false, "least_direct_gap_eV": 1.41, "density_g_per_cm3": 2.7, "volume_Å3_per_atom": 14.98, "magnetic_order": "antiferromagnetic", "kind_of_order_is_decided_in_this_method": true, "net_moment_μB_per_formula_unit": 0.0, "covalent_groups_of_non_metals_per_formula_unit": {"C5H3Br2N": 2}, "dimensions_of_bonding": 0, "is_polar": false, "nearest_neighbours_Å": {"C–H": 1.08, "C–N": 1.33, "C–C": 1.38, "C–Br": 1.88, "Cu–N": 2.0, "Cu–Cl": 2.25}, "neighbours": {"Cu": "2 N at 2.00 Å (162° apart) and 2 Cl at 2.25 Å [CuN₂Cl₂, with angles of 92, 95, 137 and 162°]", "C1 and C3": "1 H at 1.08 Å and 2 C at 1.38 to 1.39 Å (C–C–C 118 to 119°)", "C2": "1 N at 1.33 Å, 1 C at 1.39 Å (N–C–C 123°) and 1 Br at 1.88 Å", "C4": "2 C at 1.38 and 1.39 Å (120° apart) and 1 Br at 1.89 Å", "C5": "1 H at 1.08 Å, 1 N at 1.34 Å and 1 C at 1.38 Å (N–C–C 121°)", "N": "2 C at 1.33 and 1.34 Å (119° apart) and 1 Cu at 2.00 Å", "H1, H2 and H3": "1 C at 1.08 Å", "Br1 and Br2": "1 C at 1.88 to 1.89 Å", "Cl": "1 Cu at 2.25 Å"}, "lowest_mixture_of_other_formulas": [{"formula": "NH4Br3", "space_group": "Pnma", "share_of_atoms": 0.4, "formation_energy_eV_per_atom": -0.467, "structure_is_by_analogy": true}, {"formula": "C", "share_of_atoms": 0.4}, {"formula": "CuCl2", "space_group": "C2/m", "share_of_atoms": 0.105, "formation_energy_eV_per_atom": -0.804, "structure_is_from": "the Materials Project"}, {"formula": "NH4Cl", "space_group": "P-43m", "share_of_atoms": 0.06, "formation_energy_eV_per_atom": -0.706, "structure_is_from": "the Materials Project"}, {"formula": "N2", "space_group": "P4_2/mnm", "share_of_atoms": 0.02, "formation_energy_eV_per_atom": -0.047, "structure_is_from": "the Materials Project"}, {"formula": "CuBr2", "space_group": "C2/m", "share_of_atoms": 0.015, "formation_energy_eV_per_atom": -0.422, "structure_is_from": "the Materials Project"}], "energy_above_that_mixture_meV_per_atom": 271}, "measured": ["Measured at 120 K: a = 8.202 Å, b = 12.843 Å, c = 14.634 Å and β = 91.11° (Puttreddy et al., CrystEngComm, 2018; COD 7230213). The relaxed volume is 2.8% smaller. In the measured cell, the relaxed fractional coordinates put every atom but H within 0.06 Å of its measured place, and every H within 0.20 Å. A measured place of H is often rough, above all where it was found with X-rays, which hardly see H and put it too near the atom that it is bonded to."], "notes_on_the_results": {"notes": ["DFT reaches this structure both by itself and after a learned potential has taken the relaxation's first steps. No distortion of lower symmetry was looked for, except any that an order of spins or orbitals brings, so the crystal may be unstable against one.", "The strongest bonds, judged by their lengths, form separate CuC₁₀N₂H₆Br₄Cl₂ groups, and the shortest contact between those is H–Cl at 2.65 Å. Between atoms other than H it is Br–Cl at 3.31 Å.", "The formation energy is relative to fcc Cu, graphite, N₂ molecules, H₂ molecules, solid Br₂ and Cl₂ molecules.", "The spins lie 7.6 Å or more apart and hardly couple, so they would be paramagnetic at all but the lowest temperatures."]}, "run_times": {"relaxation_and_ground_state": ["The learned potential PET-MAD, first guess at the structure, which DFT may not use (50 atoms): 16 s on 4 vCPUs (Intel Xeon).", "r²SCAN+rVV10 single point, 16 runs: from 6 s to 32 s (both of those: 50 atoms, 8 k-points, spin-polarised, light settings) on 16 vCPUs, summing to 4.2 min.", "r²SCAN+rVV10 relaxation, 7 runs (spin-polarised): from 13 s (50 atoms, 18 k-points, 2 steps) to 1.7 min (100 atoms, 48 k-points, 2 steps) on 16 vCPUs, summing to 6.8 min.", "r²SCAN+rVV10 single point with band energies, 2 runs (100 atoms, 48 k-points, spin-polarised): 6.8 min (bands at 48 k-points) and 7.2 min (bands at 49 k-points) on 16 vCPUs (Intel Xeon).", "Together these used 6.7 vCPU-hours."]}}